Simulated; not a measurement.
{"formula": "Cu0.625Ag0.375GaSe2", "space_group": "I-42d", "property": "random alloy", "of": {"alloy": "Cu1-xAgxGaSe2", "x": 0.375}, "method": {"name": "r²SCAN on a special quasirandom cell of 96 atoms, at 0 K and without the entropy of mixing; the gap is HSE06's without spin–orbit coupling, self-consistent on one k-point, plus what a dense mesh adds in the end members, and with degenerate band edges averaged", "program": "The DFT code, and icet 4.0 for the arrangement", "known_error": "In our tests on 14 alloys of tetrahedral semiconductors, the gap (with spin–orbit coupling, where that was calculated) was on average 0.2 eV narrower than the measured one (mostly at low temperature); outside the nitrides the bowing was on average 0.1 eV off, and usually too small; and six alloys' interaction parameters lay on average 0.03 eV from those fitted to phase diagrams, usually above."}, "notes": ["The gap with spin–orbit coupling is HSE06's, less the 0.03 eV that the coupling takes from the end members' gaps in r²SCAN, in proportion.", "The distances are means over each shared site's 4 nearest atoms.", "The formation energy is relative to fcc Cu, fcc Ag, α-Ga and trigonal Se."], "structure": {"cell": {"a": 5.737, "c": 11.142}, "sites": [[{"Cu": 0.625, "Ag": 0.375}, "4a", 0, 0, 0], ["Ga", "4b", 0, 0, 0.5], ["Se", "8d", 0.2598, 0.25, 0.125]], "relaxed_in": "r²SCAN", "starting_structure": "one between the relaxed CuGaSe2 and AgGaSe2, both begun in the structure of CuGaSe2, which is a measured one from the Crystallography Open Database"}, "values": {"band_gap_eV": 1.3, "band_gap_with_spin_orbit_eV": 1.27, "gap_type": "direct", "valence_top_at": "Γ", "conduction_bottom_at": "Γ", "bowing_at_this_x_eV": 0.28, "end_members_gaps_in_this_structure_eV": {"CuGaSe2": 1.35, "AgGaSe2": 1.4}, "mixing_energy_meV_per_atom": 8.8, "interaction_parameter_eV_per_shared_site": 0.15, "formation_energy_eV_per_atom": -0.554, "density_g_per_cm3": 5.58, "volume_Å3_per_atom": 22.92, "volume_above_vegards_law_percent": -0.1, "mean_nearest_neighbour_distances_Å": {"Cu–Se": 2.43, "Ag–Se": 2.61}}, "ground_state": {"method": "r²SCAN", "program": "dft", "energy_above_hull_meV_per_atom": 9}, "notes_on_the_results": {"notes": ["The structure is the supercell's average, in CuGaSe2's symmetry, and the atoms lie up to 0.24 Å from its sites. A learned potential took the relaxation's first steps, and DFT finished it."]}, "run_times": {"this_property": ["r²SCAN single point, 3 runs (8 atoms): from 16 s (75 k-points, spin-polarised) to 24 s (256 k-points) on 4 vCPUs (Intel Xeon), summing to 56 s.", "r²SCAN relaxation (8 atoms, 5×5×5 k-mesh, 5 steps): 35 s on 4 vCPUs (Intel Xeon).", "r²SCAN single point with band energies, 2 runs (8 atoms, 147 k-points): 11 s (bands at 3 k-points) and 34 s (bands at 90 k-points) on 4 vCPUs.", "The learned potential PET-MAD, first guess at the structure, which DFT may not use (8 atoms): 12 s on 4 vCPUs (AMD EPYC).", "r²SCAN single point, 7 runs (8 atoms): from 9 s (6×6×6 k-mesh) to 13 s (96 k-points) on 4 vCPUs (AMD EPYC), summing to 77 s.", "r²SCAN relaxation, 2 runs (8 atoms): 14 s (5×5×5 k-mesh, 4 steps) and 14 s (75 k-points, 5 steps) on 4 vCPUs (AMD EPYC).", "r²SCAN relaxation (96 atoms, 2×2×2 k-mesh, 4 steps): 2.9 min on 16 vCPUs (AMD EPYC).", "r²SCAN single point with band energies, 4 runs (8 atoms): from 7 s (12 k-points, bands at 3 k-points) to 19 s (5×5×5 k-mesh, bands at 70 k-points) on 4 vCPUs (AMD EPYC), summing to 43 s.", "r²SCAN single point with band energies (96 atoms, 1 k-point, bands at 1 k-point): 29 s on 16 vCPUs (AMD EPYC).", "The learned potential PET-MAD, relaxations of the shaken end members, with the choice of their supercell (96 atoms): 58 s on 4 vCPUs (AMD EPYC).", "HSE06 single point with band energies, 4 runs (8 atoms, bands at 3 k-points): from 19 s (12 k-points) to 30 s (5×5×5 k-mesh) on 16 vCPUs (AMD EPYC), summing to 1.7 min.", "icet and the learned potential PET-MAD, search for a special quasirandom structure, and its relaxation to start DFT from (96 atoms): 56 s on 4 vCPUs (AMD EPYC).", "r²SCAN+SOC single point with band energies, 2 runs (8 atoms, 12 k-points, bands at 3 k-points): 18 s each on 4 vCPUs (AMD EPYC).", "HSE06 single point with unfolded bands (96 atoms, 1 k-point, bands at 1 k-point): 26 min on 32 vCPUs (AMD EPYC).", "Together these used 16 vCPU-hours.", "Its runs, timed or not, include those on its pure end members."]}}